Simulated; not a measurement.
{"formula": "CuInS2", "space_group": "R3m", "property": "phonon spectrum", "method": {"name": "harmonic phonons by finite displacements in r²SCAN", "program": "Our DFT code for the forces and phonopy 4.13 for the interpolation, with our own scripts for the force constants and sums", "known_error": "In our tests of r²SCAN, 11 of 136 crystals with a measured structure had an imaginary mode, and in 7 crystals whose lowest mode was at 20i to 73i cm⁻¹, VASP's lay within 9 cm⁻¹ of it."}, "notes": ["The LO–TO splitting is from Born charges and ε∞ found by perturbation theory in our DFT code with r²SCAN.", "The optical frequencies at Γ are without the shift of the longitudinal modes.", "The zone's boundary is listed only where a wave doubles the cell.", "A negative frequency is an imaginary one.", "Wavevectors q are in the reciprocal axes of the conventional cell.", "The remaining notes are on the crystal's structure and ground state.", "r²SCAN puts Cu's and Ag's filled d levels too high, so such a compound's gap is typically 0.6 to 1.1 eV too narrow, and can close."], "caution": "Some of these results are doubtful; see the notes after them.", "structure": {"cell": {"a": 3.846, "c": 18.364}, "sites": [["Cu", "3a", 0, 0, 0], ["In", "3a", 0, 0, 0.1404], ["S", "3a", 0, 0, 0.3767], ["S", "3a", 0, 0, 0.8758]], "relaxed_in": "r²SCAN", "starting_structure": "a calculated one from the Alexandria database"}, "values": {"has_imaginary_modes": true, "most_imaginary_frequency_cm-1": -10, "most_imaginary_at": "q = (0, 1/8, 5/8)", "highest_frequency_cm-1": 342, "optical_frequencies_at_gamma_cm-1": [41, 41, 170, 208, 208, 225, 241, 241, 331], "highest_longitudinal_frequency_at_gamma_cm-1": 338, "frequencies_at_zone_boundary_cm-1": {"q = (0, 0, 3/2)": [22, 22, 46, 46, 127, 162, 210, 210, 224, 241, 241, 342], "q = (0, 1/2, 1)": [49, 65, 69, 100, 149, 168, 177, 234, 266, 283, 302, 326], "q = (1/2, 0, 1/2)": [60, 63, 70, 103, 134, 178, 197, 243, 260, 293, 302, 322]}, "dispersion_cm-1": {"(ζ, 0, 0)": {"ζ = 0": [0, 0, 0, 41, 54, 170, 208, 225, 228, 241, 282, 331], "ζ = 3/8*": [53, 53, 69, 96, 136, 177, 191, 236, 259, 288, 299, 326], "ζ = 3/4": [46, 64, 67, 92, 113, 164, 206, 229, 252, 267, 284, 328], "ζ = 9/8*": [-8, 55, 56, 64, 104, 167, 213, 215, 234, 245, 264, 336], "ζ = 3/2": [49, 65, 69, 100, 149, 168, 177, 234, 266, 283, 302, 326]}, "(ζ, ζ, 0)": {"ζ = 0": [0, 0, 0, 41, 54, 170, 208, 225, 228, 241, 282, 331], "ζ = 1/6*": [37, 66, 67, 86, 116, 173, 196, 239, 259, 276, 290, 327], "ζ = 1/4": [52, 77, 82, 103, 130, 172, 184, 261, 276, 286, 295, 323], "ζ = 1/3*": [59, 80, 88, 117, 128, 161, 183, 273, 280, 287, 295, 323], "ζ = 1/2": [49, 65, 69, 100, 149, 168, 177, 234, 266, 283, 302, 326]}, "(0, 0, ζ)": {"ζ = 0": [0, 0, 0, 41, 41, 180, 208, 208, 241, 241, 244, 338], "ζ = 3/8*": [9, 9, 41, 42, 42, 179, 208, 208, 241, 241, 241, 339], "ζ = 3/4*": [17, 17, 43, 43, 79, 176, 209, 209, 234, 241, 241, 340], "ζ = 9/8*": [21, 21, 46, 46, 111, 169, 209, 209, 227, 241, 241, 342], "ζ = 3/2": [22, 22, 46, 46, 127, 162, 210, 210, 224, 241, 241, 342]}}, "density_of_states": {"bin_width_cm-1": 20, "percent_of_modes": [0, 2, 9, 14, 5, 5, 5, 3, 7, 6, 3, 4, 8, 9, 11, 1, 8, 0], "percent_imaginary": 0.1}, "mean_frequency_cm-1": null, "zero_point_energy_meV_per_atom": null, "vibrational_entropy_J_per_K_mol_atoms": null, "isochoric_heat_capacity_J_per_K_mol_atoms": null}, "measured": ["Measured on CuInS2 (I-42d): highest zone-centre phonon 328 cm⁻¹ (infrared spectroscopy)."], "ground_state": {"method": "r²SCAN", "program": "our DFT code", "energy_above_hull_meV_per_atom": 70, "magnetic_order": "none"}, "notes_on_the_results": {"notes": ["The force constants are from frozen waves at 8 distinct wavevectors, on a superlattice that is at least 15 Å across. One more wave was calculated, where the interpolation was imaginary.", "There are imaginary modes at 1 of the 9 wavevectors that were calculated. The lowest calculated mode is 10i cm⁻¹ at q = (0, 1/8, 5/8). It has 47% of its kinetic energy on In, 31% on Cu and 22% on S, and moves the atoms mostly perpendicular to c. So the crystal would probably distort at 0 K, unless zero-point motion prevents it. Heat can make such a structure stable, which harmonic phonons can't show.", "The sums over the modes don't count as values, since they need every mode to be real. With every imaginary mode taken as a real one of the same size, the sums over the zone give a mean frequency of 180 cm⁻¹, a zero-point energy of 33.4 meV per atom, and at 298 K an entropy of 34.1 and a heat capacity of 23.1 J/(K·mol of atoms). The lowest gap in the spectrum runs from 303 to 322 cm⁻¹.", "The dispersion's lines are in the reciprocal axes of the conventional cell, and run from Γ up to the wave that doubles the primitive cell. A point with * is interpolated, which is least sure for the lowest branches, and can make a real mode imaginary. At ζ = 0 the longitudinal modes have their shift for that direction. Here the interpolation may well make the lowest modes too soft.", "The remaining notes are on the crystal's structure and ground state.", "The crystal lies 70 meV per atom above another structure of this formula, a measured one (COD 9009929) in space group I-42d."]}, "run_times": {"this_property": ["Our DFT code, r²SCAN single point, 10 runs (4 atoms): from 14 s to 48 s (both of those: 864 k-points) on 4 vCPUs (Intel Xeon), summing to 4.9 min.", "Our DFT code, r²SCAN single point, 56 runs: from 8 s (8 atoms, 432 k-points) to 70 s (16 atoms, 216 k-points) on 16 vCPUs, summing to 25 min.", "Our DFT code, r²SCAN DFPT permittivity and Born charges with their ground state (4 atoms, 500 k-points, further k-points of its own for the field's response): 16 s on 16 vCPUs (AMD EPYC).", "phonopy, phonon spectrum and thermal properties from given force constants (4 atoms): 2 s on 4 vCPUs (AMD EPYC).", "phonopy, phonon density of states from given force constants (4 atoms): 2 s on 4 vCPUs (AMD EPYC).", "phonopy, phonon dispersion from given force constants (4 atoms): 1 s on 4 vCPUs (AMD EPYC).", "Together these used 7.1 vCPU-hours."]}}